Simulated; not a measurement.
{"material": "β-Al₁.₅In₀.₂₅Ga₀.₂₅O₃/β-Al₀.₇₅In₀.₅Ga₀.₇₅O₃ on β-Al₁.₅In₀.₅O₃(001)", "family": "junctions of β-Ga₂O₃'s alloys", "design": {"substrate": "beta-Al1.5In0.5O3", "face": "001", "first": "beta-Al1.5In0.25Ga0.25O3", "second": "beta-Al0.75In0.5Ga0.75O3"}, "junction": "β-Al₁.₅In₀.₂₅Ga₀.₂₅O₃/β-Al₀.₇₅In₀.₅Ga₀.₇₅O₃ on β-Al₁.₅In₀.₅O₃(001)", "structure": "β-gallia", "substrate": "β-Al₁.₅In₀.₅O₃", "face": "(001)", "method": {"program": "dft", "version": "0.2.0 for most permittivities and relaxations of superlattices", "settings": "PAW at 520 eV. Each layer is relaxed in r²SCAN as a strained bulk crystal. Its band edges are those of a dielectric-dependent hybrid, which is PBE0 with its share of exact exchange set once to the inverse of the layer's electronic permittivity in r²SCAN. r²SCAN adds the shifts from a finer k-mesh and from spin–orbit coupling. The potentials at the atoms of an r²SCAN superlattice line up the two layers, whose middles are held while the interfaces relax, and the barriers are the mean of its two interfaces'."}, "check_against_measurements": {"summary": "The barrier for electrons was compared with 10 measured junctions of β-(Al,Ga)₂O₃ on β-Ga₂O₃ (Bhuiyan et al., 2020, 2021 and 2023; Wakabayashi et al., 2018), each a valence offset from photoemission plus measured gaps, with up to 52% Al, which was rounded to eighths. Its mean error was 0.07 eV in a value and 0.12 eV in a change between two junctions, but nine of the ten come from one laboratory and are uncertain by 0.15 to 0.2 eV, and four are on (100), which isn't offered here since its calculated value depends by up to 0.2 eV on where the alloy's cell is cut. The barrier for holes, on which the type of alignment rests, failed its check, and the face's effect, alloys with In or more Al, other substrates and the gaps are unchecked.", "properties": {"barrier for electrons": {"bar": "met", "least_change_taken_as_resolved": "0.2 eV"}}, "failed": {"barrier for holes": "an error in a change of 0.133 eV, against a bar of 0.06 and 0.125 for predicting no change"}}, "warnings": "An alloy is one small ordered cell, the interfaces are undoped, and the atoms don't vibrate. Whether a layer could be grown, or would relax its strain, separate or take another structure, is untested.", "definitions": "The barrier for electrons is the second layer's conduction edge less the first's, and that for holes is the first's valence edge less the second's. Of the four methods, the last is the result, and the only one that the check against measurements speaks of. The substrate only sets the lattice in the plane. Strain is positive under tension, against a lattice that in an alloy is interpolated linearly between calculated ones.", "barriers_from_the_first_layer_into_the_second_eV": {"r²SCAN": {"electrons": -0.725, "holes": -0.167}, "HSE06": {"electrons": -0.7, "holes": -0.2}, "dielectric-dependent hybrid": {"electrons": -0.811, "holes": -0.403}, "that hybrid with spin–orbit coupling": {"electrons": -0.811, "holes": -0.402}}, "calculated_alignment": "straddling (type I)", "layers": [{"material": "β-Al₁.₅In₀.₂₅Ga₀.₂₅O₃", "is_an_ordered_model_of_an_alloy": true, "strains_along_the_cell_vectors_in_the_plane_percent": [1.5, 1.54], "principal_strains_in_the_plane_percent": [1.5, 1.54], "strain_along_the_growth_percent": -0.5, "mean_bonds_A": {"In–O": 2.141, "Al–O": 1.966, "Al–O in tetrahedra": 1.787, "Ga–O in tetrahedra": 1.836}, "electronic_permittivity_r2scan": 3.22, "share_of_exact_exchange": 0.311, "orbitals_of_the_edges_r2scan": {"valence": {"O 2p": 0.978, "Al 3p": 0.014}, "conduction": {"O 2s": 0.275, "O 2p": 0.115, "In 5s": 0.211, "Al 3s": 0.205, "Al 3p": 0.02, "Ga 4s": 0.166, "Ga 4p": 0.005}}, "gap_eV": {"r²SCAN": 3.758, "HSE06": 4.842, "dielectric-dependent hybrid": 6.206, "that hybrid with spin–orbit coupling": 6.207}, "structure_before_relaxing_A": {"symbols": ["O", "O", "O", "O", "O", "O", "O", "O", "O", "O", "O", "O", "In", "Al", "Al", "Al", "Al", "Al", "Al", "Ga"], "cell": [[12.283, 0.0, 0.0], [0.0, 3.035, 0.0], [-1.323321, 0.0, 5.510758]], "positions": [[1.88113, 0.0, 0.606183], [8.02263, 1.5175, 0.606183], [5.752274, 0.0, 1.416265], [11.893774, 1.5175, 1.416265], [9.57975, 0.0, 2.408201], [3.43825, 1.5175, 2.408201], [1.379929, 0.0, 3.102557], [7.521429, 1.5175, 3.102557], [5.207404, 0.0, 4.094493], [-0.934096, 1.5175, 4.094493], [9.078549, 0.0, 4.904575], [2.937049, 1.5175, 4.904575], [7.691257, 0.0, 1.730378], [1.549757, 1.5175, 1.730378], [3.268422, 0.0, 3.78038], [9.409922, 1.5175, 3.78038], [10.906249, 0.0, 1.129705], [4.764749, 1.5175, 1.129705], [0.05343, 0.0, 4.381053], [6.19493, 1.5175, 4.381053]]}, "structure_after_relaxing_A": {"symbols": ["O", "O", "O", "O", "O", "O", "O", "O", "O", "O", "O", "O", "In", "Al", "Al", "Al", "Al", "Al", "Al", "Ga"], "cell": [[12.283, 0.0, 0.0], [0.0, 3.035, 0.0], [-1.327213, 0.0, 5.533238]], "positions": [[1.781442, -0.0, 0.618675], [8.055551, 1.5175, 0.444023], [5.509601, 0.0, 1.318821], [11.936334, 1.5175, 1.469699], [9.770622, -0.0, 2.509741], [3.330854, 1.5175, 2.340293], [1.358517, -0.0, 3.151221], [7.627449, 1.5175, 3.29527], [5.067326, 0.0, 3.993119], [-0.833418, 1.5175, 4.168327], [9.324098, -0.0, 5.01538], [2.94092, 1.5175, 4.855744], [7.658465, 0.0, 1.772381], [1.500013, 1.5175, 1.746066], [3.186474, 0.0, 3.728657], [9.580678, 1.5175, 3.899616], [11.034869, -0.0, 1.213482], [4.610141, 1.5175, 1.056833], [0.058169, -0.0, 4.423743], [6.059762, 1.5175, 4.311284]]}}, {"material": "β-Al₀.₇₅In₀.₅Ga₀.₇₅O₃", "is_an_ordered_model_of_an_alloy": true, "strains_along_the_cell_vectors_in_the_plane_percent": [-1.34, -1.59], "principal_strains_in_the_plane_percent": [-1.59, -1.34], "strain_along_the_growth_percent": 1.4, "mean_bonds_A": {"In–O": 2.13, "Al–O": 1.963, "Al–O in tetrahedra": 1.796, "Ga–O in tetrahedra": 1.834}, "electronic_permittivity_r2scan": 3.53, "share_of_exact_exchange": 0.283, "orbitals_of_the_edges_r2scan": {"valence": {"O 2p": 0.97, "Al 3p": 0.011}, "conduction": {"O 2s": 0.274, "O 2p": 0.11, "In 5s": 0.238, "In 5p": 0.017, "Al 3s": 0.089, "Al 3p": 0.005, "Ga 4s": 0.261, "Ga 4p": 0.006}}, "gap_eV": {"r²SCAN": 2.866, "HSE06": 3.941, "dielectric-dependent hybrid": 4.993, "that hybrid with spin–orbit coupling": 4.994}, "structure_before_relaxing_A": {"symbols": ["O", "O", "O", "O", "O", "O", "O", "O", "O", "O", "O", "O", "In", "Al", "In", "Al", "Al", "Ga", "Ga", "Ga"], "cell": [[12.283, 0.0, 0.0], [0.0, 3.035, 0.0], [-1.318762, 0.0, 5.745573]], "positions": [[1.881631, 0.0, 0.632013], [8.023131, 1.5175, 0.632013], [5.753446, 0.0, 1.476612], [11.894946, 1.5175, 1.476612], [9.581742, 0.0, 2.510816], [3.440242, 1.5175, 2.510816], [1.382496, 0.0, 3.234758], [7.523996, 1.5175, 3.234758], [5.210792, 0.0, 4.268961], [-0.930708, 1.5175, 4.268961], [9.082607, 0.0, 5.11356], [2.941107, 1.5175, 5.11356], [7.692689, 0.0, 1.80411], [1.551189, 1.5175, 1.80411], [3.271549, 0.0, 3.941463], [9.413049, 1.5175, 3.941463], [10.907184, 0.0, 1.177843], [4.765684, 1.5175, 1.177843], [0.057054, 0.0, 4.567731], [6.198554, 1.5175, 4.567731]]}, "structure_after_relaxing_A": {"symbols": ["O", "O", "O", "O", "O", "O", "O", "O", "O", "O", "O", "O", "In", "Al", "In", "Al", "Al", "Ga", "Ga", "Ga"], "cell": [[12.283, 0.0, 0.0], [0.0, 3.035, 0.0], [-1.297215, 0.0, 5.774756]], "positions": [[1.709061, -0.0, 0.632549], [8.180654, 1.5175, 0.57956], [5.647239, -0.0, 1.454816], [11.839738, 1.5175, 1.434177], [9.793849, 0.0, 2.622047], [3.272015, 1.5175, 2.319996], [1.215383, -0.0, 3.102462], [7.72846, 1.5175, 3.461864], [5.349626, 0.0, 4.296039], [-0.909705, 1.5175, 4.313869], [9.288647, 0.0, 5.208536], [2.785741, 1.5175, 5.18578], [7.745469, -0.0, 1.922787], [1.379876, 1.5175, 1.733475], [3.261864, 0.0, 3.84563], [9.573853, 1.5175, 4.072325], [10.949285, -0.0, 1.202511], [4.662713, 1.5175, 1.115627], [0.059944, 0.0, 4.591953], [6.324135, 1.5175, 4.651556]]}}], "superlattice": {"thicknesses_A": {"β-Al₀.₇₅In₀.₅Ga₀.₇₅O₃": 14.4, "β-Al₁.₅In₀.₂₅Ga₀.₂₅O₃": 13.8}, "atoms_held": [1, 4, 7, 10, 13, 16, 19, 21, 23, 25, 26, 28, 31, 34, 37, 39, 41, 44, 46, 48, 51, 53, 54, 56, 58, 60, 63, 66, 69, 72, 75, 78, 80, 82, 85, 88, 91, 93, 95, 98], "structure_before_relaxing_A": {"symbols": ["O", "O", "O", "O", "O", "O", "O", "O", "O", "O", "O", "O", "O", "O", "O", "O", "O", "O", "O", "O", "O", "O", "O", "O", "O", "O", "O", "O", "O", "O", "In", "In", "In", "Al", "Al", "Al", "In", "In", "Al", "Al", "Al", "Al", "Al", "Ga", "Ga", "Ga", "Ga", "Ga", "Ga", "Ga", "O", "O", "O", "O", "O", "O", "O", "O", "O", "O", "O", "O", "O", "O", "O", "O", "O", "O", "O", "O", "O", "O", "O", "O", "O", "O", "O", "O", "O", "O", "In", "In", "Al", "Al", "Al", "Al", "Al", "Al", "Al", "Al", "Al", "Al", "Al", "Al", "Al", "Al", "Al", "Ga", "Ga", "Ga"], "cell": [[12.283, 0.0, 0.0], [0.0, 3.035, 0.0], [5.72193, 0.0, 28.269985]], "positions": [[1.709061, 0.0, 0.632549], [12.694846, 0.0, 6.407305], [11.397631, 0.0, 12.182061], [8.180654, 1.5175, 0.57956], [6.883439, 1.5175, 6.354316], [5.586224, 1.5175, 12.129072], [5.647239, 0.0, 1.454816], [4.350024, 0.0, 7.229572], [3.052809, 0.0, 13.004328], [11.839738, 1.5175, 1.434177], [10.542523, 1.5175, 7.208933], [9.245308, 1.5175, 12.983689], [9.793849, 0.0, 2.622047], [8.496634, 0.0, 8.396803], [7.199419, 0.0, 14.171559], [3.272015, 1.5175, 2.319996], [1.9748, 1.5175, 8.094752], [12.960585, 1.5175, 13.869508], [1.215383, 0.0, 3.102462], [12.201168, 0.0, 8.877218], [7.72846, 1.5175, 3.461864], [6.431245, 1.5175, 9.23662], [5.349626, 0.0, 4.296039], [4.052411, 0.0, 10.070795], [11.373295, 1.5175, 4.313869], [10.07608, 1.5175, 10.088625], [9.288647, 0.0, 5.208536], [7.991432, 0.0, 10.983292], [2.785741, 1.5175, 5.18578], [13.771526, 1.5175, 10.960536], [7.745469, 0.0, 1.922787], [6.448254, 0.0, 7.697543], [5.151039, 0.0, 13.472299], [1.379876, 1.5175, 1.733475], [12.365661, 1.5175, 7.508231], [11.068446, 1.5175, 13.282987], [3.261864, 0.0, 3.84563], [1.964649, 0.0, 9.620386], [9.573853, 1.5175, 4.072325], [8.276638, 1.5175, 9.847081], [10.949285, 0.0, 1.202511], [9.65207, 0.0, 6.977267], [8.354855, 0.0, 12.752023], [4.662713, 1.5175, 1.115627], [3.365498, 1.5175, 6.890383], [14.351283, 1.5175, 12.665139], [12.342944, 0.0, 4.591953], [11.045729, 0.0, 10.366709], [6.324135, 1.5175, 4.651556], [5.02692, 1.5175, 10.426312], [10.157798, 0.0, 17.822184], [8.830585, 0.0, 23.355422], [4.148907, 1.5175, 17.647532], [15.104694, 1.5175, 23.18077], [13.885957, 0.0, 18.52233], [12.558744, 0.0, 24.055568], [8.02969, 1.5175, 18.673208], [6.702477, 1.5175, 24.206446], [5.863978, 0.0, 19.71325], [16.819765, 0.0, 25.246488], [11.70721, 1.5175, 19.543802], [10.379997, 1.5175, 25.07704], [11.062086, 0.0, 14.821492], [9.734873, 0.0, 20.35473], [8.40766, 0.0, 25.887968], [5.048018, 1.5175, 14.965541], [16.003805, 1.5175, 20.498779], [14.676592, 1.5175, 26.032017], [14.770895, 0.0, 15.66339], [13.443682, 0.0, 21.196628], [12.116469, 0.0, 26.729866], [8.870151, 1.5175, 15.838598], [7.542938, 1.5175, 21.371836], [6.215725, 1.5175, 26.905074], [6.744667, 0.0, 16.685651], [5.417454, 0.0, 22.218889], [16.373241, 0.0, 27.752127], [12.644489, 1.5175, 16.526015], [11.317276, 1.5175, 22.059253], [9.990063, 1.5175, 27.592491], [16.034821, 0.0, 18.97589], [14.707608, 0.0, 24.509128], [9.876369, 1.5175, 18.949575], [8.549156, 1.5175, 24.482813], [12.890043, 0.0, 15.398928], [11.56283, 0.0, 20.932166], [10.235617, 0.0, 26.465404], [7.001247, 1.5175, 15.569887], [5.674034, 1.5175, 21.103125], [16.629821, 1.5175, 26.636363], [7.128225, 0.0, 18.416991], [5.801012, 0.0, 23.950229], [12.986497, 1.5175, 18.260342], [11.659284, 1.5175, 23.79358], [9.761738, 0.0, 16.094014], [8.434525, 0.0, 21.627252], [7.107312, 0.0, 27.16049], [3.480331, 1.5175, 15.981555], [14.436118, 1.5175, 21.514793], [13.108905, 1.5175, 27.048031]]}, "structure_after_relaxing_A": {"symbols": ["O", "O", "O", "O", "O", "O", "O", "O", "O", "O", "O", "O", "O", "O", "O", "O", "O", "O", "O", "O", "O", "O", "O", "O", "O", "O", "O", "O", "O", "O", "In", "In", "In", "Al", "Al", "Al", "In", "In", "Al", "Al", "Al", "Al", "Al", "Ga", "Ga", "Ga", "Ga", "Ga", "Ga", "Ga", "O", "O", "O", "O", "O", "O", "O", "O", "O", "O", "O", "O", "O", "O", "O", "O", "O", "O", "O", "O", "O", "O", "O", "O", "O", "O", "O", "O", "O", "O", "In", "In", "Al", "Al", "Al", "Al", "Al", "Al", "Al", "Al", "Al", "Al", "Al", "Al", "Al", "Al", "Al", "Ga", "Ga", "Ga"], "cell": [[12.283, 0.0, 0.0], [0.0, 3.035, 0.0], [5.72193, 0.0, 28.269985]], "positions": [[1.727765, 0.0, 0.617755], [12.694846, 0.0, 6.407305], [11.425534, 0.0, 12.23149], [8.04815, 1.5175, 0.532396], [6.883439, 1.5175, 6.354316], [5.619458, 1.5175, 12.105129], [5.604601, -0.0, 1.467926], [4.350024, 0.0, 7.229572], [3.013462, -0.0, 12.918583], [11.870382, 1.5175, 1.483247], [10.542523, 1.5175, 7.208933], [9.287868, 1.5175, 13.025402], [9.774731, -0.0, 2.617789], [8.496634, 0.0, 8.396803], [7.193606, -0.0, 14.143518], [3.278688, 1.5175, 2.288251], [1.9748, 1.5175, 8.094752], [12.951709, 1.5175, 14.03037], [1.231614, 0.0, 3.112027], [12.201168, 0.0, 8.877218], [7.723547, 1.5175, 3.453122], [6.431245, 1.5175, 9.23662], [5.349818, 0.0, 4.309303], [4.052411, 0.0, 10.070795], [11.367039, 1.5175, 4.307915], [10.07608, 1.5175, 10.088625], [9.288647, 0.0, 5.208536], [8.012987, 0.0, 10.991173], [2.785741, 1.5175, 5.18578], [13.722665, 1.5175, 10.967769], [7.718275, -0.0, 1.900623], [6.448254, 0.0, 7.697543], [5.107782, -0.0, 13.419], [1.412218, 1.5175, 1.744177], [12.365661, 1.5175, 7.508231], [11.127111, 1.5175, 13.351587], [3.277697, 0.0, 3.834912], [1.964649, 0.0, 9.620386], [9.56006, 1.5175, 4.076248], [8.276638, 1.5175, 9.847081], [10.982537, 0.0, 1.268428], [9.65207, 0.0, 6.977267], [8.38686, 0.0, 12.747373], [4.654746, 1.5175, 1.043535], [3.365498, 1.5175, 6.890383], [14.260946, 1.5175, 12.707178], [12.342944, 0.0, 4.591953], [11.059855, 0.0, 10.391817], [6.324135, 1.5175, 4.651556], [5.020449, 1.5175, 10.417644], [10.143807, -0.0, 17.810495], [8.830585, 0.0, 23.355422], [4.108013, 1.5175, 17.628465], [15.104694, 1.5175, 23.18077], [13.885957, 0.0, 18.52233], [12.553391, 0.0, 24.068425], [8.02969, 1.5175, 18.673208], [6.700952, 1.5175, 24.202911], [5.863978, 0.0, 19.71325], [16.814096, -0.0, 25.252331], [11.70721, 1.5175, 19.543802], [10.380926, 1.5175, 25.069942], [11.00496, -0.0, 14.778485], [9.734873, 0.0, 20.35473], [8.403687, -0.0, 25.882625], [5.033264, 1.5175, 14.944167], [16.003805, 1.5175, 20.498779], [14.669694, 1.5175, 26.057464], [14.735715, -0.0, 15.613583], [13.443682, 0.0, 21.196628], [12.129771, 0.0, 26.775528], [8.853491, 1.5175, 15.816219], [7.542938, 1.5175, 21.371836], [6.20136, 1.5175, 26.898101], [6.742346, -0.0, 16.668228], [5.417454, 0.0, 22.218889], [16.348669, 0.0, 27.781029], [12.606176, 1.5175, 16.527419], [11.317276, 1.5175, 22.059253], [9.996564, 1.5175, 27.537696], [16.034821, 0.0, 18.97589], [14.710004, 0.0, 24.522717], [9.876369, 1.5175, 18.949575], [8.539191, 1.5175, 24.481491], [12.83186, -0.0, 15.390169], [11.56283, 0.0, 20.932166], [10.251753, -0.0, 26.426414], [6.999118, 1.5175, 15.53944], [5.674034, 1.5175, 21.103125], [16.614718, 1.5175, 26.667333], [7.128302, -0.0, 18.404204], [5.801012, 0.0, 23.950229], [12.98415, 1.5175, 18.257249], [11.659284, 1.5175, 23.79358], [9.734425, -0.0, 16.076887], [8.434525, 0.0, 21.627252], [7.09057, -0.0, 27.157978], [3.453673, 1.5175, 15.951868], [14.436118, 1.5175, 21.514793], [13.130585, 1.5175, 27.118509]]}}, "run_times": ["r²SCAN relaxation of a strained layer in the DFT code, 2 runs (20 atoms): 29 to 30 s each on 16 vCPUs (AMD EPYC).", "r²SCAN bands and permittivity of a strained layer in the DFT code, 2 runs (20 atoms): 89 to 138 s each on 16 vCPUs (AMD EPYC, Intel Xeon).", "r²SCAN, HSE06, dielectric-dependent hybrid and spin–orbit levels of a strained layer in the DFT code, 2 runs (20 atoms): 58 to 163 s each on 16 vCPUs (AMD EPYC, Intel Xeon).", "r²SCAN relaxation of the superlattice (100 atoms): 56 s on 16 vCPUs (AMD EPYC)."]}